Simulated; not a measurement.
{"formula": "Pt6Cu5Al", "space_group": "Cmmm", "property": "relaxed structure and formation energy", "method": {"name": "r²SCAN", "program": "our DFT code", "known_error": "On alloys and other crystals with few anions or none in our tests, it missed measured formation enthalpies by 0.05 eV per atom and volumes by 1.5% on average. Its competing phases and elements may have used any of our builds. Put on one zero, their energies agreed within 0.13 meV per atom in nine of ten, but about one magnetic run in fifty ended in another state."}, "notes": ["A learned potential took the relaxation's first steps, and DFT finished it. No distortion of lower symmetry was looked for, except any that an order of spins or orbitals brings, so the crystal may be unstable against one.", "The values with spin–orbit coupling rest on a further run, with no atom moved. All the others leave it out. In our tests on six compounds, our DFT code and VASP differed by 0.01 eV per atom on average in the coupling's effect on the formation energy.", "The hull is built from a list of measured and predicted phases of these elements, in the same method. Most of those were relaxed by a learned potential and then loosely by DFT, which in a few left the potential's cell as it was.", "In our tests the cohesive energies of 22 transition metals missed by 0.4 eV per atom on average, and a compound carries its elements' errors in proportion.", "The states at the Fermi level are averaged over about 0.1 eV.", "A label such as Pt1 counts that element's sites, in the structure's order.", "The formation energy is relative to fcc Pt, fcc Cu and fcc Al.", "Our list of phases has no other structure of this formula, so none was compared."], "values": {"formation_energy_eV_per_atom": -0.378, "energy_above_hull_meV_per_atom": 4, "cohesive_energy_eV_per_atom": 5.14, "band_gap_eV": 0.0, "states_at_fermi_level_per_eV_per_atom": 0.4, "unenhanced_sommerfeld_coefficient_mJ_per_K2_per_mol_of_atoms": 0.95, "density_g_per_cm3": 15.48, "volume_Å3_per_atom": 13.54, "magnetic_order": "none", "formation_energy_with_spin_orbit_eV_per_atom": -0.356, "band_gap_with_spin_orbit_eV": 0.0, "states_at_fermi_level_with_spin_orbit_per_eV_per_atom": 0.44, "dimensions_of_bonding": 3, "is_polar": false, "nearest_neighbours_Å": {"Pt–Al": 2.59, "Pt–Cu": 2.59}, "neighbours": {"Pt1": "2 Al at 2.59 Å, 6 Cu (2 at 2.63, 2 at 2.65 and 2 at 2.68 Å) and 4 Pt at 2.79 Å [cuboctahedron]", "Pt2": "7 Cu at 2.59 to 2.66 Å, 1 Al at 2.63 Å and 4 Pt (2 at 2.79 and 2 at 2.80 Å) [cuboctahedron]", "Cu1": "8 Pt (4 at 2.62 and 4 at 2.68 Å) and 4 Cu at 2.76 Å [cuboctahedron]", "Cu2": "8 Pt (4 at 2.63, 2 at 2.65 and 2 at 2.66 Å) and 4 Cu (2 at 2.76 and 2 at 2.84 Å) [cuboctahedron]", "Cu3": "8 Pt (2 at 2.59, 2 at 2.63 and 4 at 2.64 Å), 2 Cu at 2.71 Å and 2 Al at 2.83 Å [cuboctahedron]", "Al": "8 Pt (4 at 2.59 and 4 at 2.63 Å) and 4 Cu at 2.83 Å [cuboctahedron]"}, "shortest_distances_of_other_pairs_Å": {"Al–Al": 3.95}, "lowest_mixture_of_other_formulas": [{"formula": "Pt4Cu3Al", "space_group": "I4/mmm", "share_of_atoms": 0.667, "formation_energy_eV_per_atom": -0.48, "structure_is_from": "Alexandria"}, {"formula": "PtCu", "space_group": "R-3m", "share_of_atoms": 0.333, "formation_energy_eV_per_atom": -0.184, "structure_is_from": "the Materials Project"}], "energy_above_that_mixture_meV_per_atom": 4}, "structure": {"cell": {"a": 3.95, "b": 11.824, "c": 6.958}, "sites": [["Pt", "4k", 0, 0, 0.2595], ["Pt", "8n", 0, 0.3339, 0.2491], ["Cu", "2b", 0.5, 0, 0], ["Cu", "4i", 0, 0.1636, 0], ["Cu", "4j", 0, 0.1718, 0.5], ["Al", "2c", 0.5, 0, 0.5]], "relaxed_in": "r²SCAN", "before_relaxation": {"source": "a calculated one from the Alexandria database", "space_group": "Cmmm", "cell": {"a": 3.976, "b": 11.877, "c": 7.099}, "sites": [["Pt", "4k", 0, 0, 0.259], ["Pt", "8n", 0, 0.3342, 0.2496], ["Cu", "2b", 0.5, 0, 0], ["Cu", "4i", 0, 0.1641, 0], ["Cu", "4j", 0, 0.1715, 0.5], ["Al", "2c", 0.5, 0, 0.5]]}}, "notes_on_the_results": {"notes": ["The relaxed crystal is itself among the listed phases, one from Alexandria.", "No lower state came from starting with parallel spins."]}, "run_times": {"relaxation_and_ground_state": ["The learned potential PET-MAD, first guess at the structure, which DFT may not use (12 atoms): 8 s on 4 vCPUs (Intel Xeon).", "Our DFT code, r²SCAN single point, 5 runs (12 atoms): from 12 s (225 k-points, light settings) to 33 s (540 k-points) on 4 vCPUs (AMD EPYC), summing to 1.8 min.", "Our DFT code, r²SCAN relaxation (12 atoms, 240 k-points, 6 steps): 12 s on 16 vCPUs (AMD EPYC).", "Our DFT code, r²SCAN single point with band energies (12 atoms, 300 k-points, bands at 244 k-points): 16 s on 16 vCPUs (AMD EPYC).", "Our DFT code, r²SCAN single point with density of states (12 atoms, 144 k-points, 1,152-point k-mesh for the density of states): 14 s on 16 vCPUs (AMD EPYC).", "Our DFT code, r²SCAN+SOC single point with density of states (12 atoms, 144 k-points, 1,152-point k-mesh for the density of states): 52 s on 16 vCPUs (AMD EPYC).", "Together these used 33 vCPU-minutes."]}}